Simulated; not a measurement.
{"series": "N2* → 2 N* on Ir(211)", "what_changes": "the layer that covers the face", "about": "These values are gathered from the members' own records, and the series may have further members that aren't given here. A pair of members is compared in the methods that have both. The methods disagree on it if two put it in opposite orders, each by more than any stated margin, and it's otherwise too close to tell if one is within that margin. Signs are counted likewise. A percentage is null where the mean size is within the margin. Agreement between methods doesn't show that they're right.", "quantities": [{"quantity": "the top above the free molecule, in eV", "methods_and_checks": ["Plane-wave PAW DFT. rev-vdW-DF2 made the structures and vibrations, from starts that learned potentials proposed, and r²SCAN+rVV10, optB88-vdW and RPBE are single points on those structures. optB88-vdW is close kin to rev-vdW-DF2, so their agreement shows little. RPBE has no dispersion, so it binds large fragments too weakly, to the slab and to each other. A star marks what is adsorbed. Energies are electronic, with no zero-point energy unless they say so. PET-MAD ran with D3 dispersion. A covered cell keeps its whole layer, and no barrier to getting through that is counted. Against 15 barriers of small molecules on Ru, Rh, Ir and NiAl, derived from measurements (three are those of functionals that match molecular beams, one of them RPBE), the mean absolute error was 0.41 eV (46% of the mean size) in rev-vdW-DF2, 0.50 (55%) in r²SCAN+rVV10, 0.35 (39%) in optB88-vdW and 0.16 (18%) in RPBE. On average rev-vdW-DF2 put the 7 from the gas 0.56 eV (77%) too low, the 5 splittings on the surface 0.29 eV (31%) too low and the 3 recombinations 0.28 eV (22%) too high. In rev-vdW-DF2, 29 differences between them of over 0.2 eV (0.87 on average) were 58% off, and 86% had the right sign. So rev-vdW-DF2 missed our pass mark (0.2 eV and 25%, with differences under 50% off and 85% right in sign). RPBE met it. Trends between faces are barely tested. No measured case had a halogen, a precursor or a large ligand, or was on Mo or a silicide. That check is of clean faces. Among spectators only two values were checked, water's binding among O on Ru and CO's barrier to burning among O on Rh (with 0.44 of a layer, against the measured 0.5), and the mean absolute error was 0.18 eV (20% of the mean size) in rev-vdW-DF2, 0.33 (37%) in r²SCAN+rVV10, 0.18 (21%) in optB88-vdW and 0.27 (30%) in RPBE. These are too few for a pass."], "members": [{"member": "none", "rev-vdW-DF2": 0.51, "r²SCAN+rVV10": 0.36, "optB88-vdW": 0.67, "RPBE": 1.4}, {"member": "NH*, 10 in the cell, or 9.1 a nm²", "note": "Its own record lists doubts.", "rev-vdW-DF2": 2.15, "r²SCAN+rVV10": 2.06, "optB88-vdW": 2.32, "RPBE": 3.26}, {"member": "F*, 12 in the cell, or 11.0 a nm²", "note": "Its own record lists doubts. ", "rev-vdW-DF2": 1.95, "r²SCAN+rVV10": 1.65, "optB88-vdW": 2.16, "RPBE": 3.25}], "agreement": {"margin": 0.05, "all methods but RPBE": {"on_each_member's_sign": {"agree": 3, "disagree": 0}, "on_each_pair's_order": {"agree": 3, "disagree": 0}}, "all methods": {"on_each_member's_sign": {"agree": 3, "disagree": 0}, "on_each_pair's_order": {"agree": 2, "disagree": 0, "too_close_to_tell": 1}}, "r²SCAN+rVV10 against rev-vdW-DF2": {"on_each_member's_sign": {"agree": 3, "disagree": 0}, "on_each_pair's_order": {"agree": 3, "disagree": 0}, "mean_difference": -0.18, "mean_absolute_difference_as_percent_of_the_mean_size": 11.7, "mean_absolute_difference_in_changes_between_members_as_percent_of_their_mean_size": 12.8}, "optB88-vdW against rev-vdW-DF2": {"on_each_member's_sign": {"agree": 3, "disagree": 0}, "on_each_pair's_order": {"agree": 3, "disagree": 0}, "mean_difference": 0.18, "mean_absolute_difference_as_percent_of_the_mean_size": 11.7, "mean_absolute_difference_in_changes_between_members_as_percent_of_their_mean_size": 3.0}, "RPBE against rev-vdW-DF2": {"on_each_member's_sign": {"agree": 3, "disagree": 0}, "on_each_pair's_order": {"agree": 2, "disagree": 0, "too_close_to_tell": 1}, "mean_difference": 1.1, "mean_absolute_difference_as_percent_of_the_mean_size": 71.6, "mean_absolute_difference_in_changes_between_members_as_percent_of_their_mean_size": 25.0}}}]}